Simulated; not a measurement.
{"title": "The resistivity that dilute O adds to AuAl", "method": "Plane-wave PAW DFT in our DFT code, at 570 eV with a Fermi–Dirac smearing of 0.1 eV. In a small cell of 64 sites, r²SCAN relaxed each defect from one or more shaken starts with no symmetry, and the lowest end was searched for lower electronic and magnetic states in each functional but LAK, which is run without spin, and only where r²SCAN finds no moment. A moment that gains under 0.01 eV is dropped. That form, and up to two within 0.2 eV of it, were then relaxed with their symmetry held in a large cell of 240 sites at the crystal's own lattice, which chose between them. The resistivity is that of a lone defect in the infinite metal, to all orders in the large cell's self-consistent potential (on 3×3×3 k-points), and is averaged over its equivalent sites and orientations. One at.% is one defect for each 100 of the crystal's atoms. At the Al site 2e (number 1) and the Al site 2e (number 2), a separate search in that small cell began with the guest in holes beside the empty site, or in the place of an unlike neighbour that had moved onto it. A few of its lowest new ends were further starts, and were ranked in the large cell too. One is taken if it's lower by about 0.02 eV or more. At the Al site 2e (number 1) and the Al site 2e (number 2), a lower form of another sort, with the guest well off that site or a host atom off its own, is given separately, as a pair. Its gain is from the final runs, while the energies of the next lowest ends are the relaxations', so the two can differ. PBEsol, RPBE and LAK take the same structure, scaled to their own volume of the crystal. It's the cold, dilute limit, with no phonons, clusters or Kondo effect, and with no spin–orbit coupling unless that is named.", "our tests": "In our r²SCAN tests on about ten symmetric defects in six good metals, a denser mesh or a smearing of 0.04 eV changed the resistivity by at most 2%, and a cell of half the size by at most 4% (or 5% for one very weak scatterer). On 28 impurities' places, about twice as many fresh starts of the same kinds found nothing lower by more than about 0.01 eV, but other kinds of start often did. The functionals' spread is no bound on the error. Every guest between the sites also had a separate search, which began with it in a host atom's place. That found a lower form for about one in twelve, all in compounds, and their records give that form or tell of it. About half of all the guests between the sites also had a wider search in VASP, which led to a form lower than ours for about 4% of them, so some of the rest probably have one too. Where H, B, C, N, O, F, P, S, Cl or Ar stands for a host atom, it was also searched from farther off that site. That found a lower form or pair at about one site in five, as their records say. Other guests had that search only in a few roomy hosts. About 600 of the searched sites also had a wider search in VASP, which led to a still lower form or pair at about 4% of them, so some of the rest probably have one too.", "lab check": "This method passed its lab check on elemental metals. The main method differed from the measured residual resistivities of 67 solutes and vacancies, in 12 elemental metals, by 30% on average, where our limit for passing is 35%. The 6 vacancies were off by a factor of 1.6 on average (5 too high), and the 12 solutes in cobalt by a factor of 1.6 on average (11 too low). The worst was a magnetic solute, too low by a factor of 4.9 in r²SCAN, but within a quarter in three other functionals. The main method differed from 6 less certain values, among them Ru's only two, by a factor of 2.3 on average. We found no measurement for Rh, Ir or a compound.", "host": {"formula": "AuAl", "structure": "space group P2_1/m", "space group": "P2_1/m (11)", "a, b and c in r²SCAN, Å": [6.327, 3.428, 6.341], "α, β and γ, degrees": [90.0, 92.1, 90.0]}, "defects": [{"defect": "O between the sites", "the added resistivity in the dilute limit, in µΩ·cm per at.%, as a mean over directions": {"r²SCAN": 18.1, "PBEsol": 17.3, "RPBE": 16.9, "LAK": 17.8}, "the methods' range, as % of their mean": 7, "that resistivity along each axis, in r²SCAN": {"a": 27.1, "b": 16.3, "c": 10.8}, "that resistivity from the small cell, in r²SCAN": {"relaxed": 18.8, "relaxed, with spin–orbit coupling": 20.6}, "the relaxed defect, in r²SCAN": {"nearest atoms' distances from it, Å (and those of their sites in the perfect crystal)": ["1 Al at 1.80 (1.53)", "2 Al at 1.83 (1.97)"], "largest move of a host atom, Å": 0.75, "swelling of the crystal at a fixed number of sites, Å³, from the stress": 11.1, "Bader charge, e": -1.75}, "search": {"starts": 11, "of which ended in this form": 3, "next lowest ends, in r²SCAN": [{"eV higher, in the small cell": 0.67, "nearest atoms": {"Al": 3}, "shortest distance, Å": 1.8}, {"eV higher, in the small cell": 0.93, "nearest atoms": {"Al": 3}, "shortest distance, Å": 1.81}]}, "doubts": ["Some of these results are doubtful; see the notes after them."], "notes_on_the_results": {"doubts": ["A host atom has moved 0.75 Å from its site, so the name says only how the defect began, and the method is less reliable for it."]}}, {"defect": "O beside a vacancy on the Al site 2e (number 1)", "the added resistivity in the dilute limit, in µΩ·cm per at.%, as a mean over directions": {"r²SCAN": 29.6, "PBEsol": 27.8, "RPBE": 27.6, "LAK": 30.2}, "the methods' range, as % of their mean": 9, "that resistivity along each axis, in r²SCAN": {"a": 45.7, "b": 27.6, "c": 15.6}, "that resistivity from the small cell, in r²SCAN": {"relaxed": 29.5, "with the host's atoms left on their sites": 26.1, "relaxed, with spin–orbit coupling": 31.7}, "the relaxed defect, in r²SCAN": {"nearest atoms' distances from it, Å (and those of their sites in the perfect crystal)": ["2 Al at 1.75 (1.92)"], "largest move of a host atom, Å": 0.58, "distance from the site's middle, Å": 1.59, "swelling of the crystal at a fixed number of sites, Å³, from the stress": 4.6, "Bader charge, e": -1.59}, "search": {"starts": 11, "of which ended in this form": 4, "next lowest ends, in r²SCAN": [{"eV higher, in the large cell": 0.04, "nearest atoms": {"Al": 3}, "shortest distance, Å": 1.81}, {"eV higher, in the small cell": 0.17, "nearest atoms": {"Al": 3}, "shortest distance, Å": 1.79}, {"eV higher, in the small cell": 0.23, "nearest atoms": {"Al": 2}, "shortest distance, Å": 1.73}]}, "doubts": ["Some of these results are doubtful; see the notes after them."], "notes_on_the_results": {"doubts": ["In r²SCAN it's only metastable, since the same atoms are 1.44 eV lower as a pair: O at a vacancy of Au, near Au on the Al site 2e (number 1)."]}}, {"defect": "O beside a vacancy on the Al site 2e (number 2)", "the added resistivity in the dilute limit, in µΩ·cm per at.%, as a mean over directions": {"r²SCAN": 29.3, "PBEsol": 27.4, "RPBE": 27.4, "LAK": 29.9}, "the methods' range, as % of their mean": 9, "that resistivity along each axis, in r²SCAN": {"a": 43.5, "b": 28.3, "c": 15.9}, "that resistivity from the small cell, in r²SCAN": {"relaxed": 28.9, "with the host's atoms left on their sites": 25.5, "relaxed, with spin–orbit coupling": 31.3}, "the relaxed defect, in r²SCAN": {"nearest atoms' distances from it, Å (and those of their sites in the perfect crystal)": ["2 Al at 1.72 (1.77)"], "largest move of a host atom, Å": 0.63, "distance from the site's middle, Å": 1.99, "swelling of the crystal at a fixed number of sites, Å³, from the stress": 4.9, "Bader charge, e": -1.61}, "search": {"starts": 7, "of which ended in this form": 2, "next lowest ends, in r²SCAN": [{"eV higher, in the large cell": 0.07, "nearest atoms": {"Al": 3}, "shortest distance, Å": 1.8}, {"eV higher, in the large cell": 0.13, "nearest atoms": {"Al": 2}, "shortest distance, Å": 1.73}, {"eV higher, in the small cell": 0.8, "nearest atoms": {"Al": 2}, "shortest distance, Å": 1.76}]}, "doubts": ["Some of these results are doubtful; see the notes after them."], "notes_on_the_results": {"doubts": ["In r²SCAN it's only metastable, since the same atoms are 1.17 eV lower as a pair: O at a vacancy of Au, near Au on the Al site 2e (number 2)."]}}, {"defect": "O bound to a vacancy on the Au site 2e (number 1)", "the added resistivity in the dilute limit, in µΩ·cm per at.%, as a mean over directions": {"r²SCAN": 18.3, "PBEsol": 17.5, "RPBE": 17.1, "LAK": 18.2}, "the methods' range, as % of their mean": 7, "that resistivity along each axis, in r²SCAN": {"a": 25.3, "b": 17.6, "c": 11.9}, "that resistivity from the small cell, in r²SCAN": {"relaxed": 18.1, "with the host's atoms left on their sites": 17.8, "relaxed, with spin–orbit coupling": 19.8}, "the relaxed defect, in r²SCAN": {"nearest atoms' distances from it, Å (and those of their sites in the perfect crystal)": ["1 Al at 1.80 (1.64)", "2 Al at 1.82 (2.03)"], "largest move of a host atom, Å": 0.22, "distance from the site's middle, Å": 1.32, "swelling of the crystal at a fixed number of sites, Å³, from the stress": -4.7, "Bader charge, e": -1.8}, "search": {"starts": 11, "of which ended in this form": 1, "next lowest ends, in r²SCAN": [{"eV higher, in the large cell": 0.17, "nearest atoms": {"Al": 4}, "shortest distance, Å": 1.89}, {"eV higher, in the small cell": 0.6, "nearest atoms": {"Al": 4}, "shortest distance, Å": 1.89}, {"eV higher, in the small cell": 0.86, "nearest atoms": {"Al": 3}, "shortest distance, Å": 1.84}]}}, {"defect": "O bound to a vacancy on the Au site 2e (number 2)", "the added resistivity in the dilute limit, in µΩ·cm per at.%, as a mean over directions": {"r²SCAN": 19.3, "PBEsol": 18.4, "RPBE": 18.0, "LAK": 19.2}, "the methods' range, as % of their mean": 7, "that resistivity along each axis, in r²SCAN": {"a": 26.5, "b": 18.4, "c": 12.9}, "that resistivity from the small cell, in r²SCAN": {"relaxed": 18.7, "with the host's atoms left on their sites": 17.9, "relaxed, with spin–orbit coupling": 20.6}, "the relaxed defect, in r²SCAN": {"nearest atoms' distances from it, Å (and those of their sites in the perfect crystal)": ["1 Al at 1.80 (1.68)", "2 Al at 1.80 (1.98)"], "largest move of a host atom, Å": 0.24, "distance from the site's middle, Å": 1.32, "swelling of the crystal at a fixed number of sites, Å³, from the stress": -3.8, "Bader charge, e": -1.81}, "search": {"starts": 7, "of which ended in this form": 3, "next lowest ends, in r²SCAN": [{"eV higher, in the small cell": 0.33, "nearest atoms": {"Al": 4}, "shortest distance, Å": 1.9}, {"eV higher, in the small cell": 1.03, "nearest atoms": {"Al": 4}, "shortest distance, Å": 1.86}]}}], "lower pairs": [{"defect": "O at a vacancy of Au, near Au on the Al site 2e (number 1)", "the added resistivity in the dilute limit, in µΩ·cm per at.%, as a mean over directions": {"r²SCAN": 30.4, "PBEsol": 28.5, "RPBE": 28.4, "LAK": 31.1}, "the methods' range, as % of their mean": 9, "its energy less that of O beside a vacancy on the Al site 2e (number 1), which has the same atoms, eV": {"r²SCAN": -1.44, "PBEsol": -1.43, "RPBE": -1.16}, "that resistivity along each axis, in r²SCAN": {"a": 44.8, "b": 28.2, "c": 18.2}, "that resistivity from the small cell, in r²SCAN": {"relaxed": 30.6, "relaxed, with spin–orbit coupling": 33.2}, "the relaxed defect, in r²SCAN": {"nearest atoms' distances from it, Å (and those of their sites in the perfect crystal)": ["1 Al at 1.78 (2.00)", "1 Al at 1.79 (1.81)", "1 Al at 1.81 (1.94)"], "largest move of a host atom, Å": 2.69, "distance from the site's middle, Å": 3.45, "its distance from the nearest site, which is Au's, Å": 1.22, "host atoms that moved over 1 Å": ["Al by 1.53 Å, to 1.53 Å from the nearest site, which is its own", "Au by 2.69 Å, to 0.19 Å from the nearest site, which is Al's"], "swelling of the crystal at a fixed number of sites, Å³, from the stress": 0.8, "Bader charge, e": -1.81}, "search": {"starts": 12, "of which ended in this form": 1, "next lowest ends, in r²SCAN": [{"eV higher, in the large cell": 1.44, "nearest atoms": {"Al": 2}, "shortest distance, Å": 1.75}]}, "doubts": ["Some of these results are doubtful; see the notes after them."], "notes_on_the_results": {"doubts": ["A host atom has moved 2.69 Å from its site, so the method is less reliable for it.", "Even the large cell's outer half moves by 0.03 Å (rms), where under 0.01 is usual, so the defect's resistivity and energy may depend on the cell."]}}, {"defect": "O at a vacancy of Au, near Au on the Al site 2e (number 2)", "the added resistivity in the dilute limit, in µΩ·cm per at.%, as a mean over directions": {"r²SCAN": 25.5, "PBEsol": 24.0, "RPBE": 23.9, "LAK": 25.8}, "the methods' range, as % of their mean": 8, "its energy less that of O beside a vacancy on the Al site 2e (number 2), which has the same atoms, eV": {"r²SCAN": -1.17, "PBEsol": -1.29, "RPBE": -0.98}, "that resistivity along each axis, in r²SCAN": {"a": 38.1, "b": 22.5, "c": 15.8}, "that resistivity from the small cell, in r²SCAN": {"relaxed": 25.9, "relaxed, with spin–orbit coupling": 28.1}, "the relaxed defect, in r²SCAN": {"nearest atoms' distances from it, Å (and those of their sites in the perfect crystal)": ["1 Al at 1.80 (1.68)", "2 Al at 1.81 (2.01)"], "largest move of a host atom, Å": 2.51, "distance from the site's middle, Å": 3.37, "its distance from the nearest site, which is Au's, Å": 1.32, "host atoms that moved over 1 Å": ["Au by 2.51 Å, to 0.16 Å from the nearest site, which is Al's"], "swelling of the crystal at a fixed number of sites, Å³, from the stress": -1.4, "Bader charge, e": -1.8}, "search": {"starts": 8, "of which ended in this form": 1, "next lowest ends, in r²SCAN": [{"eV higher, in the large cell": 1.17, "nearest atoms": {"Al": 2}, "shortest distance, Å": 1.72}]}, "doubts": ["Some of these results are doubtful; see the notes after them."], "notes_on_the_results": {"doubts": ["In r²SCAN the pair is hardly bound, if at all, as its energy is +0.06 eV against two separate defects, O bound to a vacancy on the Au site 2e (number 2) and Au on the Al site 2e (number 2)."]}}], "where it sits": {"about": "Each place's energy over the lowest one's, in eV, with any host atom that it replaces returned to the crystal. Vibrations are left out, and this doesn't say how much dissolves. Those of the lower pairs that have a displaced host atom are left out of all this, and can be the lowest near a bound. The energies depend on the host's chemical potentials, and are given at the two outer bounds, where one of its own point defects costs nothing. A compound that forms a second phase first can stop an eV or more short of either. A functional is left out if those defects lack it, or if in it they would form by themselves. A place that is lowest at both bounds is lowest at any composition, and otherwise these don't settle it.", "at the bound that is rich in Au": {"between the sites": {"r²SCAN": 0.59, "PBEsol": 0.46, "RPBE": 0.51}, "beside a vacancy on the Al site 2e (number 1)": {"r²SCAN": 1.25, "PBEsol": 1.29, "RPBE": 0.97}, "beside a vacancy on the Al site 2e (number 2)": {"r²SCAN": 1.25, "PBEsol": 1.34, "RPBE": 1.01}, "bound to a vacancy on the Au site 2e (number 1)": {"r²SCAN": 0.05, "PBEsol": 0.01, "RPBE": 0.03}, "bound to a vacancy on the Au site 2e (number 2)": {"r²SCAN": 0.0, "PBEsol": 0.0, "RPBE": 0.0}}, "at the bound that is rich in Al": {"between the sites": {"r²SCAN": 1.56, "PBEsol": 1.42, "RPBE": 1.38}, "beside a vacancy on the Al site 2e (number 1)": {"r²SCAN": 3.18, "PBEsol": 3.2, "RPBE": 2.7}, "beside a vacancy on the Al site 2e (number 2)": {"r²SCAN": 3.18, "PBEsol": 3.25, "RPBE": 2.73}, "bound to a vacancy on the Au site 2e (number 1)": {"r²SCAN": 0.05, "PBEsol": 0.01, "RPBE": 0.03}, "bound to a vacancy on the Au site 2e (number 2)": {"r²SCAN": 0.0, "PBEsol": 0.0, "RPBE": 0.0}}, "halfway between those": {"between the sites": {"r²SCAN": 1.08, "PBEsol": 0.94, "RPBE": 0.95}, "beside a vacancy on the Al site 2e (number 1)": {"r²SCAN": 2.21, "PBEsol": 2.24, "RPBE": 1.83}, "beside a vacancy on the Al site 2e (number 2)": {"r²SCAN": 2.22, "PBEsol": 2.3, "RPBE": 1.87}, "bound to a vacancy on the Au site 2e (number 1)": {"r²SCAN": 0.05, "PBEsol": 0.01, "RPBE": 0.03}, "bound to a vacancy on the Au site 2e (number 2)": {"r²SCAN": 0.0, "PBEsol": 0.0, "RPBE": 0.0}}}, "series": ["The resistivity of O between the sites in conductors for wiring", "The resistivity of foreign atoms between the sites of AuAl", "The resistivity of O in place of an atom in conductors for wiring", "The resistivity of foreign atoms on the Al site 2e (number 1) of AuAl", "The resistivity of foreign atoms on the Al site 2e (number 2) of AuAl", "The resistivity of foreign atoms on the Au site 2e (number 1) of AuAl", "The resistivity of foreign atoms on the Au site 2e (number 2) of AuAl", "The resistivity of O paired with a vacancy or a displaced atom in conductors for wiring"], "structures, in r²SCAN": {"crystal": {"primitive vectors, Å": [[0.0, -3.4282, 0.0], [-6.3267, 0.0, -0.0084], [0.2386, 0.0, -6.3361]], "atoms, Å": ["Al -0.4521 -0.857 -1.137", "Al -5.6361 -2.5711 -5.2074", "Al -2.6559 -0.857 -4.2984", "Al -3.4323 -2.5711 -2.046", "Au -4.3635 -0.857 -0.1241", "Au -1.7247 -2.5711 -6.2203", "Au -5.0217 -0.857 -3.1554", "Au -1.0665 -2.5711 -3.189"], "supercell, in primitive vectors": [[-3, 1, 2], [-3, -1, -2], [-3, -2, 1]]}, "O between the sites": {"place in the crystal, Å": [0.566, -0.857, -6.154], "nearest atoms, from there": ["O 0 0 0", "Al -1.131 0 -1.406", "Al 0.038 -1.568 0.943", "Al 0.038 1.568 0.943", "Au 2.29 0 -0.666", "Au -2.432 1.86 -0.053", "Au -2.432 -1.86 -0.053", "Au 0.769 0 3.053", "Au 1.015 0 -3.332", "Al 3.06 0 1.813", "Au 1.601 3.3 -0.207", "Au 1.601 -3.3 -0.207", "Al -0.749 -3.39 -1.298", "Al -0.749 3.39 -1.298", "Al -3.229 0 1.824", "Au -1.644 1.715 2.956", "Au -1.644 -1.715 2.956", "Al 2.612 1.86 -2.285", "Al 2.612 -1.86 -2.285", "Au -1.385 1.725 -3.371", "Au -1.385 -1.725 -3.371", "Au 4.172 -1.904 -0.024", "Au 4.172 1.904 -0.024", "Au 0.755 -3.416 2.996", "Au 0.755 3.416 2.996", "Au -4.712 0 -0.314"]}, "O beside a vacancy on the Al site 2e (number 1)": {"place in the crystal, Å": [-0.452, -0.857, -1.137], "nearest atoms, from there": ["O 0.733 0 1.416", "Au -0.59 1.711 -2.019", "Au -0.59 -1.711 -2.019", "Au 1.812 0 -2.069", "Al 0.75 1.557 2.207", "Al 0.75 -1.557 2.207", "Au -1.683 -1.819 1.318", "Au -1.683 1.819 1.318", "Au 2.887 0 0.682", "Al -0.031 -3.334 0.01", "Al -0.031 3.334 0.01", "Al -2.936 1.679 -0.902", "Al -2.936 -1.679 -0.902", "Al -2.142 0 -3.142", "Al 3.393 -1.8 -0.966", "Al 3.393 1.8 -0.966", "Al -2.446 0 3.156", "Au -3.931 0 1.012", "Au 2.357 -3.287 1.091", "Au 2.357 3.287 1.091", "Au 1.743 -3.441 -2.017", "Au 1.743 3.441 -2.017", "Al 1.113 -1.695 -4.043", "Al 1.113 1.695 -4.043", "Au 1.549 0 4.43", "Au -0.863 -1.723 4.285", "Au -0.863 1.723 4.285"]}, "O beside a vacancy on the Al site 2e (number 2)": {"place in the crystal, Å": [-2.656, -0.857, -4.298], "nearest atoms, from there": ["O -0.816 0 1.811", "Au -1.518 0 -2.063", "Au 0.928 1.643 -1.862", "Au 0.928 -1.643 -1.862", "Au 1.74 1.766 1.096", "Au 1.74 -1.766 1.096", "Al -0.567 1.66 2.207", "Al -0.567 -1.66 2.207", "Au -2.805 0 0.687", "Al 0.032 -3.329 -0.01", "Al 0.032 3.329 -0.01", "Al -3.038 1.837 -0.989", "Al -3.038 -1.837 -0.989", "Al 2.221 0 3.134", "Al 3.37 -1.676 -0.912", "Al 3.37 1.676 -0.912", "Al 2.442 0 -3.165", "Au 4 0 1.147", "Au -2.323 -3.294 1.166", "Au -2.323 3.294 1.166", "Au -1.448 -3.447 -2.19", "Au -1.448 3.447 -2.19", "Al -0.552 1.661 -4.012", "Al -0.552 -1.661 -4.012", "Au 0.705 -1.675 4.478", "Au 0.705 1.675 4.478", "Au -1.809 0 4.482"]}, "O bound to a vacancy on the Au site 2e (number 1)": {"place in the crystal, Å": [-4.363, -0.857, -0.124], "nearest atoms, from there": ["O -1.304 0 0.184", "Al -1.45 -1.512 1.181", "Al -1.45 1.512 1.181", "Al 1.442 0 2.13", "Al 0.919 1.646 -1.871", "Al 0.919 -1.646 -1.871", "Al -2.533 0 -1.125", "Au 2.352 -1.621 0.27", "Au 2.352 1.621 0.27", "Au -0.621 0 -3.082", "Au -0.003 -3.31 0.039", "Au -0.003 3.31 0.039", "Au -0.837 0 3.324", "Al 3.901 0 -1.024", "Al -2.39 -3.394 -0.976", "Al -2.39 3.394 -0.976", "Al 1.491 -3.387 2.151", "Al 1.491 3.387 2.151", "Au -3.981 1.759 0.221", "Au -3.981 -1.759 0.221", "Al 1.775 0 -4.156", "Au -0.657 -3.403 -3.01", "Au -0.657 3.403 -3.01", "Au -3.026 1.73 -3.079", "Au -3.026 -1.73 -3.079", "Au 3.076 -1.695 3.289", "Au 3.076 1.695 3.289"]}, "O bound to a vacancy on the Au site 2e (number 2)": {"place in the crystal, Å": [-5.022, -0.857, -3.155], "nearest atoms, from there": ["O 1.308 0 0.157", "Al 1.442 1.524 1.106", "Al 1.442 -1.524 1.106", "Al -1.675 0 1.977", "Al -0.617 1.727 -2.042", "Al -0.617 -1.727 -2.042", "Al 2.489 0 -1.198", "Au -2.326 1.598 -0.034", "Au -2.326 -1.598 -0.034", "Au 0.587 0 3.215", "Au -0.019 -3.31 0.02", "Au -0.019 3.31 0.02", "Au 0.863 0 -3.234", "Al -3.979 0 -1.172", "Al 2.305 -3.381 -1.112", "Al 2.305 3.381 -1.112", "Al -1.783 -3.381 1.987", "Al -1.783 3.381 1.987", "Au 3.988 1.775 -0.021", "Au 3.988 -1.775 -0.021", "Al -1.541 0 -4.307", "Au 0.645 -3.412 3.01", "Au 0.645 3.412 3.01", "Au -3.036 1.728 -3.08", "Au -3.036 -1.728 -3.08", "Au 3.029 -1.68 3.199", "Au 3.029 1.68 3.199"]}, "O at a vacancy of Au, near Au on the Al site 2e (number 1)": {"place of the site that lost its atom, Å": [-0.452, -0.857, -1.137], "nearest atoms, from there": ["Au 0.002 0.189 0.013", "Al 1.93 -1.138 -0.914", "Au -0.575 -1.693 -2.077", "Au -1.632 -1.801 1.362", "Au 2.459 -0.001 1.385", "Au -1.7 1.86 1.418", "Au -0.639 1.805 -2.199", "Al 0.77 1.714 2.264", "Al 0.789 -1.727 2.252", "Al -0.026 3.255 -0.042", "Al -0.096 -3.416 -0.014", "O 2.952 0.035 -1.779", "Al -2.905 1.699 -0.876", "Al -2.917 -1.685 -0.88", "Al 3.304 1.573 -0.894", "Al -2.167 0.007 -3.165", "Al -2.476 0.004 3.195", "Au -3.939 -0.006 1.028", "Au 2.377 -3.299 0.911", "Au 2.389 3.344 0.998", "Au 1.762 3.333 -2.007", "Au 1.743 -3.399 -2.038", "Au 1.547 0.007 4.285", "Al 1.16 1.761 -4.094", "Al 1.12 -1.763 -4.111", "Au -0.884 -1.719 4.312", "Au -0.886 1.731 4.33", "Al 4.15 -0.099 -3.106", "Au 5.716 1.717 -2.048", "Au 5.828 -1.748 -2.088"]}, "O at a vacancy of Au, near Au on the Al site 2e (number 2)": {"place of the site that lost its atom, Å": [-2.656, -0.857, -4.298], "nearest atoms, from there": ["Au -0.163 0 -0.016", "Au 1.713 1.79 1.208", "Au 1.713 -1.79 1.208", "Al -0.742 1.621 2.139", "Au 0.946 1.748 -1.95", "Al -0.742 -1.621 2.139", "Au 0.946 -1.748 -1.95", "Au -2.571 0 1.299", "Al 0.038 -3.348 -0.007", "Al 0.038 3.348 -0.007", "Al -2.865 1.51 -0.934", "Al -2.865 -1.51 -0.934", "O -2.764 0 -1.932", "Al 3.331 -1.71 -0.88", "Al 3.331 1.71 -0.88", "Al 2.258 0 3.155", "Al 2.409 0 -3.137", "Au 4.003 0 1.154", "Au -1.476 -3.326 -2.123", "Au -1.476 3.326 -2.123", "Au -2.337 -3.413 1.124", "Au -2.337 3.413 1.124", "Al -0.572 1.656 -4.027", "Al -0.572 -1.656 -4.027", "Au -1.717 0 4.143", "Au 0.706 -1.715 4.346", "Au 0.706 1.715 4.346", "Al -3.987 0 -3.247", "Au -2.104 0 -5.222", "Au -5.441 1.768 -1.948", "Au -5.441 -1.768 -1.948"]}}, "run_times": ["r²SCAN relaxation of the perfect crystal in our DFT code (8 atoms): 69 s on 8 vCPUs (AMD EPYC).", "r²SCAN relaxations from several starts, without symmetry, in our DFT code, 7 runs (64 to 65 atoms): 321 to 9,759 s each on 16 vCPUs (AMD EPYC, AMD EPYC 9R45, Intel Xeon).", "r²SCAN relaxation in our DFT code, in which at least one calculation stopped for want of memory, 13 runs: 106 to 3,122 s each on 16 vCPUs (AMD EPYC, AMD EPYC 9755, AMD EPYC 9R45, Intel Xeon, Intel Xeon 6975P-C, Intel Xeon Platinum 8488C).", "r²SCAN relaxation in our DFT code, 13 runs (240 to 241 atoms): 30 to 47 s each on one H100.", "r²SCAN search for lower electronic states in our DFT code, 7 runs (64 to 65 atoms): 259 to 739 s each on 16 vCPUs (AMD EPYC, AMD EPYC 9755, Intel Xeon).", "PBEsol stresses of the perfect crystal, for its volume, in our DFT code (8 atoms): 136 s on 8 vCPUs (AMD EPYC).", "PBEsol search for lower electronic states in our DFT code, 7 runs (64 to 65 atoms): 247 to 407 s each on 16 vCPUs (AMD EPYC, AMD EPYC 9755, Intel Xeon, Intel Xeon 6975P-C).", "RPBE stresses of the perfect crystal, for its volume, in our DFT code (8 atoms): 139 s on 8 vCPUs (AMD EPYC).", "RPBE search for lower electronic states in our DFT code, 7 runs (64 to 65 atoms): 164 to 965 s each on 16 vCPUs (AMD EPYC, AMD EPYC 9755, Intel Xeon, Intel Xeon 6975P-C).", "r²SCAN residual resistivity in our DFT code, in which at least one calculation stopped for want of memory, 7 runs: 84 to 2,063 s each on 16 vCPUs (AMD EPYC, AMD EPYC 9755, Intel Xeon, Intel Xeon 6975P-C).", "r²SCAN residual resistivity in our DFT code, 7 runs (240 to 241 atoms): 37 to 50 s each on one H100.", "PBEsol residual resistivity in our DFT code, in which at least one calculation stopped for want of memory, 7 runs: 110 to 1,395 s each on 16 vCPUs (AMD EPYC, AMD EPYC 9755, AMD EPYC 9R45, Intel Xeon).", "PBEsol residual resistivity in our DFT code, 7 runs (240 to 241 atoms): 36 to 48 s each on one H100.", "RPBE residual resistivity in our DFT code, in which at least one calculation stopped for want of memory, 7 runs: 75 to 662 s each on 16 vCPUs (AMD EPYC, Intel Xeon, Intel Xeon 6975P-C).", "RPBE residual resistivity in our DFT code, 7 runs (240 to 241 atoms): 33 to 51 s each on one H100.", "LAK stresses of the perfect crystal, for its volume, in our DFT code (8 atoms): 95 s on 8 vCPUs (Intel Xeon).", "LAK residual resistivity in our DFT code, in which at least one calculation stopped for want of memory, 7 runs: 78 to 242 s each on 16 vCPUs (AMD EPYC, AMD EPYC 9755, AMD EPYC 9R45, Intel Xeon, Intel Xeon 6975P-C).", "LAK residual resistivity in our DFT code, 7 runs (240 to 241 atoms): 44 to 60 s each on one H100.", "r²SCAN residual resistivity in our DFT code, 11 runs (64 to 65 atoms): 120 to 440 s each on 16 vCPUs (AMD EPYC, Intel Xeon, Intel Xeon 6975P-C).", "r²SCAN+SOC residual resistivity in our DFT code, 6 runs (64 to 65 atoms): 477 to 2,033 s each on 16 vCPUs (AMD EPYC, Intel Xeon, Intel Xeon 6975P-C).", "r²SCAN single point on the perfect supercell in our DFT code, 2 runs (64 to 240 atoms): 57 to 103 s each on 16 vCPUs (AMD EPYC).", "PBEsol single point on the perfect supercell in our DFT code (240 atoms): 123 s on 16 vCPUs (AMD EPYC).", "RPBE single point on the perfect supercell in our DFT code (240 atoms): 84 s on 16 vCPUs (AMD EPYC).", "r²SCAN stresses of the perfect crystal, for its volume, in our DFT code (8 atoms): 94 s on 8 vCPUs (Intel Xeon).", "r²SCAN+SOC residual resistivity in our DFT code, in which at least one calculation stopped for want of memory: 1,037 s on 16 vCPUs (AMD EPYC).", "r²SCAN+SOC residual resistivity in our DFT code (64 atoms): 52 s on one H100."]}